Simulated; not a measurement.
{"formula": "ScAl2CON", "space_group": "R-3m", "property": "Bader charges", "method": {"name": "r²SCAN, with Bader's analysis of the density", "program": "our DFT code", "known_error": "In our tests on over 100 crystals, our DFT code's and VASP's mean charges of an element differed by 0.01 e in the median, and by about 0.3 e at most, in perchlorates, where our DFT code's match a calculation with all the electrons."}, "notes": ["Sites are numbered by element in the order of the structure's list, and are given only where an element's atoms differ by 0.05 e or more.", "A Bader charge is not an oxidation state: in a salt it's usually smaller, and in an alloy it also counts how the atoms share the space.", "Our own script averages the atoms' charges, and gives any maximum of the density on a bond between two like atoms of a non-metal or metalloid to those atoms."], "caution": "The crystal's structure or ground state is in some doubt; see the notes after the results.", "structure": {"cell": {"a": 3.226, "c": 44.404}, "sites": [["Sc", "3a", 0, 0, 0], ["Sc", "3b", 0, 0, 0.5], ["Al", "6c", 0, 0, 0.1172], ["Al", "6c", 0, 0, 0.2686], ["C", "6c", 0, 0, 0.1996], ["O", "6c", 0, 0, 0.3104], ["N", "6c", 0, 0, 0.0734]], "relaxed_in": "r²SCAN", "starting_structure": "a calculated one from the Materials Cloud three-dimensional crystals database, as copied in the data set Massive Atomic Diversity"}, "values": {"mean_charges_e": {"Sc": 1.95, "Al": 2.44, "C": -2.82, "O": -1.51, "N": -2.5}, "charges_of_unlike_sites_e": {"Sc1": 2.12, "Sc2": 1.78, "Al1": 2.39, "Al2": 2.5}, "mean_basin_volumes_Å3": {"Sc": 8.6, "Al": 4.0, "C": 18.5, "O": 13.6, "N": 18.1}}, "ground_state": {"method": "r²SCAN", "program": "our DFT code", "energy_above_hull_meV_per_atom": 24, "magnetic_order": "none"}, "notes_on_the_results": {"notes": ["The remaining notes are on the crystal's structure and ground state.", "In r²SCAN, a gap as narrow as this crystal's is often half the real one, or less."]}, "run_times": {"this_property": ["Our DFT code, r²SCAN single point with Bader charges (12 atoms, 361 k-points): 9 s on 4 vCPUs (AMD EPYC)."]}}